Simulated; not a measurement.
{"formula": "Zr2Pt2Ga", "space_group": "C2/c", "property": "relaxed structure and formation energy", "method": {"name": "r²SCAN", "program": "dft", "known_error": "On alloys and other crystals with few anions or none in our tests, it missed measured formation enthalpies by 0.05 eV per atom and volumes by 1.5% on average. Its competing phases and elements may have used any of our builds. Put on one zero, their energies agreed within 0.13 meV per atom in nine of ten, but about one magnetic run in fifty ended in another state."}, "notes": ["A learned potential took the relaxation's first steps, and DFT finished it. No distortion of lower symmetry was looked for, except any that an order of spins or orbitals brings, so the crystal may be unstable against one.", "The values with spin–orbit coupling rest on a further run, with no atom moved. All the others leave it out.", "The hull is built from a list of measured and predicted phases of these elements, in the same method. Most of those were relaxed by a learned potential and then loosely by DFT, which in a few left the potential's cell as it was.", "In our tests the cohesive energies of 22 transition metals missed by 0.4 eV per atom on average, and a compound carries its elements' errors in proportion.", "The states at the Fermi level are averaged over about 0.1 eV.", "The formation energy is relative to ω-Zr (lower in r²SCAN than its usual form), fcc Pt and α-Ga.", "Our list of phases has no other structure of this formula, so none was compared."], "values": {"formation_energy_eV_per_atom": -1.019, "energy_above_hull_meV_per_atom": 112, "cohesive_energy_eV_per_atom": 6.13, "band_gap_eV": 0.0, "states_at_fermi_level_per_eV_per_atom": 0.85, "unenhanced_sommerfeld_coefficient_mJ_per_K2_per_mol_of_atoms": 1.99, "density_g_per_cm3": 11.88, "volume_Å3_per_atom": 17.96, "magnetic_order": "none", "formation_energy_with_spin_orbit_eV_per_atom": -1.01, "band_gap_with_spin_orbit_eV": 0.0, "states_at_fermi_level_with_spin_orbit_per_eV_per_atom": 0.84, "dimensions_of_bonding": 3, "is_polar": false, "nearest_neighbours_Å": {"Pt–Ga": 2.61, "Zr–Pt": 2.78}, "neighbours": {"Zr": "6 Pt at 2.78 to 3.08 Å, 3 Ga (1 at 2.87, 1 at 2.90 and 1 at 3.11 Å) and 7 Zr at 3.37 to 3.80 Å", "Pt": "2 Ga at 2.61 Å, 2 Pt at 2.73 and 2.78 Å and 6 Zr at 2.78 to 3.08 Å", "Ga": "4 Pt at 2.61 Å and 6 Zr (2 at 2.87, 2 at 2.90 and 2 at 3.11 Å)"}, "lowest_mixture_of_other_formulas": [{"formula": "ZrPtGa", "space_group": "P-62c", "share_of_atoms": 0.6, "formation_energy_eV_per_atom": -1.08, "structure_is_from": "the Materials Project"}, {"formula": "ZrPt", "space_group": "Cmcm", "share_of_atoms": 0.4, "formation_energy_eV_per_atom": -1.207, "structure_is_from": "the Materials Project"}], "energy_above_that_mixture_meV_per_atom": 112}, "structure": {"cell": {"a": 9.385, "b": 5.665, "c": 7.104, "beta": 108.04}, "sites": [["Zr", "8f", 0.1609, 0.1182, 0.1503], ["Pt", "8f", 0.1228, 0.3783, 0.4793], ["Ga", "4e", 0, 0.7315, 0.25]], "relaxed_in": "r²SCAN", "before_relaxation": {"source": "a calculated one from the Alexandria database", "space_group": "C2/c", "cell": {"a": 9.444, "b": 5.669, "c": 7.179, "beta": 107.98}, "sites": [["Zr", "8f", 0.1603, 0.1203, 0.1491], ["Pt", "8f", 0.1233, 0.3783, 0.4803], ["Ga", "4e", 0, 0.7338, 0.25]]}}, "notes_on_the_results": {"notes": ["No lower state came from starting with parallel or opposed spins."]}, "run_times": {"relaxation_and_ground_state": ["The learned potential PET-MAD, first guess at the structure, which DFT may not use (10 atoms): 12 s on 4 vCPUs (AMD EPYC).", "r²SCAN single point, 2 runs (10 atoms): 15 s (192 k-points, light settings) and 20 s (48 k-points, spin-polarised) on 4 vCPUs (Intel Xeon).", "r²SCAN single point, 14 runs: from 7 s (10 atoms, 192 k-points, spin-polarised, light settings) to 38 s (10 atoms, 567 k-points) on 16 vCPUs, summing to 4.4 min.", "r²SCAN relaxation (10 atoms, 200 k-points, 7 steps): 19 s on 16 vCPUs (Intel Xeon).", "r²SCAN single point with band energies (10 atoms, 245 k-points, bands at 320 k-points): 23 s on 16 vCPUs (Intel Xeon).", "r²SCAN single point with density of states (10 atoms, 108 k-points, 864-point k-mesh for the density of states): 12 s on 16 vCPUs (Intel Xeon).", "r²SCAN+SOC single point with density of states (10 atoms, 108 k-points, 864-point k-mesh for the density of states): 55 s on 16 vCPUs (Intel Xeon).", "Together these used 1.7 vCPU-hours."]}}